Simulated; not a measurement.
{"formula": "La2Ir4As3P", "space_group": "P-4m2", "property": "electric field gradients and quadrupole couplings", "method": {"name": "r²SCAN", "program": "dft", "known_error": "These runs use's own PAW data, which differ from the ground state's."}, "notes": ["The gradients are for atoms at rest. Vzz is the tensor's principal value of largest size. A coupling is the size of eQVzz/h, for the isotope's tabulated quadrupole moment Q (Stone, IAEA, INDC(NDS)-0833, 2021). A site's number counts its element's sites in the structure's order.", "Spin–orbit coupling is left out, which can move the gradients at and beside Ir. In our tests it moved some heavy elements' by next to nothing, and Bi's in Bi₂Se₃ by over half."], "caution": "Some of these results are doubtful; see the notes after them.", "structure": {"cell": {"a": 4.295, "c": 9.916}, "sites": [["La", "2g", 0, 0.5, 0.2586], ["Ir", "1a", 0, 0, 0], ["Ir", "1b", 0.5, 0.5, 0], ["Ir", "2g", 0, 0.5, 0.6085], ["As", "1c", 0.5, 0.5, 0.5], ["As", "2g", 0, 0.5, 0.8596], ["P", "1d", 0, 0, 0.5]], "relaxed_in": "r²SCAN", "starting_structure": "a calculated one from the Alexandria database"}, "values": {"sites": {"La": {"Vzz_1e21_V_per_m2": -1.96, "asymmetry": 0.0, "isotope": "139La", "quadrupole_coupling_size_MHz": 9.77, "highest_NQR_line_MHz": 2.09}, "Ir1": {"Vzz_1e21_V_per_m2": -19.9, "asymmetry": 0.0, "Vzz_axis": "along c", "isotope": "191Ir", "quadrupole_coupling_size_MHz": 392, "highest_NQR_line_MHz": 196}, "Ir2": {"Vzz_1e21_V_per_m2": -20.0, "asymmetry": 0.0, "Vzz_axis": "along c", "isotope": "191Ir", "quadrupole_coupling_size_MHz": 395, "highest_NQR_line_MHz": 197}, "Ir3": {"Vzz_1e21_V_per_m2": 1.12, "asymmetry": 0.37, "Vzz_axis": "at right angles to c", "isotope": "191Ir", "quadrupole_coupling_size_MHz": 22.1, "highest_NQR_line_MHz": 11.3}, "As1": {"Vzz_1e21_V_per_m2": -5.46, "asymmetry": 0.0, "isotope": "75As", "quadrupole_coupling_size_MHz": 41.0, "highest_NQR_line_MHz": 20.5}, "As2": {"Vzz_1e21_V_per_m2": -1.32, "asymmetry": 0.09, "isotope": "75As", "quadrupole_coupling_size_MHz": 9.95, "highest_NQR_line_MHz": 4.98}, "P": {"Vzz_1e21_V_per_m2": -2.1, "asymmetry": 0.0}}}, "ground_state": {"method": "r²SCAN", "program": "dft", "energy_above_hull_meV_per_atom": 15, "magnetic_order": "none"}, "notes_on_the_results": {"notes": ["At Ir3, a coarser mesh of k-points changes the gradient by 9%.", "By Löwdin's projections in the DFT code, Ir1's d orbitals hold 8.07 electrons, and dxy + dx²−y² − (dxz + dyz)/2 − dz² is −0.19, with z along the axis of Vzz; Ir2's d orbitals hold 8.07 electrons, and dxy + dx²−y² − (dxz + dyz)/2 − dz² is −0.19, with z along the axis of Vzz; Ir3's d orbitals hold 8.06 electrons, and dxy + dx²−y² − (dxz + dyz)/2 − dz² is +0.10, with z along the axis of Vzz. These counts move charge from anions to cations, so they compare only between sites with like neighbours, and to about 0.03 electron. A positive imbalance makes Vzz more positive, but uneven p orbitals, which aren't counted, often outweigh it.", "The gradient at Ir1, Ir2 and Ir3 is less sure than the known error says.", "At La, As1, As2 and P, a coarser mesh of k-points may change the gradient by up to a quarter, or by 0.04 × 10²¹ V/m² where it is small."]}, "run_times": {"this_property": ["r²SCAN single point with electric field gradients (10 atoms, 2,250 k-points): 4.6 min on 4 vCPUs (Intel Xeon).", "r²SCAN single point with electric field gradients on a coarser k-mesh as a check (10 atoms, 1,024 k-points): 2.4 min on 4 vCPUs (Intel Xeon).", "r²SCAN single point (10 atoms, 486 k-points): 47 s on 4 vCPUs (AMD EPYC).", "Together these used 31 vCPU-minutes."]}}